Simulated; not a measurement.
{"formula": "TaCoPd", "space_group": "Cmcm", "property": "plasma frequency and Fermi velocity", "method": {"name": "r²SCAN", "program": "The DFT code and BoltzTraP2 26.3.1", "known_error": "In our tests on 28 metals, its plasma frequencies missed the measured ones by 13% in the median and were mostly too high, most of all in the magnets Fe and FeSn, at 1.7 and 2.6 times the measured."}, "notes": ["BoltzTraP2 interpolated the bands from 396 irreducible k-points. The sums over the Fermi surface are at 300 K, without spin–orbit coupling. The plasma frequency is Drude's, unscreened. All electrons are taken to have one mean free path λ, which isn't calculated. Correlations that make electrons heavier are left out.", "These are the figures of the magnetic order that is given, and can change much with that order.", "The remaining notes are on the crystal's structure and ground state.", "r²SCAN puts the magnetic metals Cr, Fe and Co too low in energy beside many of their compounds, so one that has been made can seem unstable, most of all where that element is among its competing phases.", "r²SCAN can give a metal moments that are too large, or that the real one lacks, and can choose the wrong order."], "values": {"plasma_frequency_eV": 3.14, "rms_fermi_velocity_1e5_m_per_s": 3.37, "resistivity_times_mean_free_path_1e-16_ohm_m2": 18.6, "lowest_plasma_frequency_eV": 2.64, "highest_plasma_frequency_eV": 3.44, "resistivity_times_mean_free_path_along_best_axis_1e-16_ohm_m2": 16.6, "resistivity_times_mean_free_path_along_worst_axis_1e-16_ohm_m2": 22.2}, "structure": {"cell": {"a": 3.082, "b": 13.057, "c": 4.269}, "sites": [["Ta", "4c", 0, 0.0939, 0.25], ["Co", "4c", 0, 0.4393, 0.25], ["Pd", "4c", 0, 0.7707, 0.25]], "relaxed_in": "r²SCAN", "starting_structure": "a calculated one from the Alexandria database"}, "ground_state": {"method": "r²SCAN", "program": "dft", "energy_above_hull_meV_per_atom": 14, "magnetic_order": "antiferromagnetic"}, "notes_on_the_results": {"notes": ["The plasma frequency is 3.44 eV along a, 3.27 along c and 2.64 along b, with a root mean square of 3.14. On their own k-mesh, these sums have 0.47 states per eV and atom at the Fermi level.", "The resistivity times λ is 16.6 × 10⁻¹⁶ Ω m² along a, 17.9 along c and 22.2 along b, with a harmonic mean of 18.6."]}, "run_times": {"this_property": ["r²SCAN single point with band energies, 3 runs (6 atoms, 1,120 k-points, spin-polarised): from 22 s (bands at 396 k-points) to 27 s (bands at 320 k-points) on 16 vCPUs (AMD EPYC), summing to 73 s.", "BoltzTraP2, band interpolation and Boltzmann transport, 2 runs (6 atoms, 8 bands): 5 s (168 irreducible k-points) and 7 s (396 irreducible k-points) on 4 vCPUs (AMD EPYC).", "Together these used 20 vCPU-minutes."]}}